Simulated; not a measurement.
{"formula": "CrP2Se6", "space_group": "R3", "property": "band gap", "method": {"name": "HSE06, without phonons or spin–orbit coupling", "program": "dft", "known_error": "In our tests HSE06 and r²SCAN disagreed on which magnets are half-metals, as on Co₂MnSi and Co₂FeSi, and we have no test of one spin's gap against measurement."}, "notes": ["HSE06 exaggerates a metal's splitting of the spins, and can make a half-metal of one that really has no such gap, or no moments.", "The calculation keeps the crystal's symmetry, so it could miss a gap that needs orbitals or charges to order, or atoms to pair.", "The remaining notes are on the crystal's structure and ground state.", "Without a U, r²SCAN+rVV10 can turn an insulating sulfide or selenide with moments into a metal, as r²SCAN did GaV₄S₈ in our tests, though most such metals had no gap in HSE06 either.", "r²SCAN+rVV10 can give a metal moments that are too large, or that the real one lacks, and can choose the wrong order."], "values": {"band_gap_eV": 0.0, "gap_of_one_spin_eV": 2.65}, "structure": {"cell": {"a": 6.158, "c": 19.956}, "sites": [["Cr", "3a", 0, 0, 0], ["P", "3a", 0, 0, 0.2776], ["P", "3a", 0, 0, 0.3872], ["Se", "9b", 0.0027, 0.31, 0.0832], ["Se", "9b", 0.002, 0.6941, 0.916]], "relaxed_in": "r²SCAN+rVV10", "starting_structure": "a calculated one from the Alexandria database"}, "ground_state": {"method": "r²SCAN+rVV10", "program": "dft", "energy_above_hull_meV_per_atom": 22, "band_gap_eV": 0.0, "magnetic_order": "ferromagnetic"}, "notes_on_the_results": {"notes": ["It is a half-metal in HSE06: the minority spin has a gap of 2.65 eV, with the Fermi level about 0.4 eV above the gap's lower edge.", "In r²SCAN+rVV10 it is a half-metal too."]}, "run_times": {"this_property": ["HSE06 single point with band energies, 2 runs (9 atoms, 81 k-points, bands at 8 k-points, spin-polarised): 3.9 to 12 min each on 16 vCPUs.", "PBEsol+U single point, 6 runs (9 atoms, 16 k-points, spin-polarised): 4 to 14 s each on 4 vCPUs, summing to 57 s.", "PBEsol+U search for the lowest filling of the orbitals (9 atoms, 16 k-points, spin-polarised, light settings): 7 s on 4 vCPUs (Intel Xeon Platinum 8488C).", "Together these used 4.3 vCPU-hours."]}}